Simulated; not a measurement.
{"series": "Crystals in P-62m with 1+2 Ge, 3 Hf and 3 X in the primitive cell: Hall coefficients", "what_changes": "the element X, and at times its site or the structure's type", "about": "These values are gathered from the members' own records, and the series may have further members that aren't given here. A pair of members is compared in the methods that have both. The methods disagree on it if two put it in opposite orders, each by more than any stated margin, and it's otherwise too close to tell if one is within that margin. Signs are counted likewise. A percentage is null where the mean size is within the margin. Agreement between methods doesn't show that they're right.", "quantities": [{"quantity": "the mean weak-field Hall coefficient at 295 K, for equal mean free paths, in 1e-10 m³/C", "methods_and_checks": ["Plane-wave PAW DFT, on perfect crystals at zero pressure, some of which may really be disordered, or stable only at another pressure or temperature. The main method is r²SCAN. Every method takes the main one's 0 K lattice. The transport is semiclassical, and the scattering isn't calculated: all states are assumed to have equal paths. The mean is a third of the Hall tensor's trace, and is negative for electrons. Our Hall coefficients missed their lab check, which was fixed beforehand for equal paths. In 15 nonmagnetic compounds at room temperature, two of them silicides and none an aluminide, the main method's differed from the measured ones by a median 59%, with one sign wrong, and 5 of 14 elements' signs were wrong too. For equal times the compounds' differed by 57%, with no sign wrong. With the phonons' own scattering they differed by 39%, with no sign wrong, in the 14 that gave a value. Most of the measurements are of films or were read off figures, and three doubtful ones were left out. Other studies of three of our worst misses, which we looked for only afterwards, differ from those used by up to tenfold and lie nearer to ours, so these figures may overstate our errors up to twofold."], "members": [{"member": "HfRuGe (P-62m)", "note": "In HSE06 the program warned of a possible lower state, with a gap or unpaired spins, though true metals can get that warning too. None was searched for. For a field along at least one axis, the Hall coefficient's sign depends on the scattering. In r²SCAN its ρλ differs 7.8-fold between directions, so a polycrystal's Hall coefficient can lie far from this mean.", "r²SCAN": -8.88, "PBEsol": -8.38, "LAK": -8.74, "HSE06": -8.36, "r²SCAN with spin–orbit coupling": -8.72}, {"member": "HfRhGe (P-62m)", "note": "In HSE06 the program warned of a possible lower state, with a gap or unpaired spins, though true metals can get that warning too. None was searched for.", "r²SCAN": 3.77, "PBEsol": 2.32, "LAK": 4.18, "HSE06": 4.83, "r²SCAN with spin–orbit coupling": 3.77}, {"member": "HfOsGe (P-62m)", "note": "In HSE06 the program warned of a possible lower state, with a gap or unpaired spins, though true metals can get that warning too. None was searched for. For a field along at least one axis, the Hall coefficient's sign depends on the scattering. In r²SCAN its ρλ differs 5.3-fold between directions, so a polycrystal's Hall coefficient can lie far from this mean.", "r²SCAN": -7.84, "PBEsol": -8.08, "LAK": -8.07, "HSE06": -9.86, "r²SCAN with spin–orbit coupling": -5.85}], "agreement": {"margin": 0.05, "all methods": {"on_each_member's_sign": {"agree": 3, "disagree": 0}, "on_each_pair's_order": {"agree": 2, "disagree": 1}}, "PBEsol against r²SCAN": {"on_each_member's_sign": {"agree": 3, "disagree": 0}, "on_each_pair's_order": {"agree": 3, "disagree": 0}, "mean_difference": -0.397, "mean_absolute_difference_as_percent_of_the_mean_size": 10.7, "mean_absolute_difference_in_changes_between_members_as_percent_of_their_mean_size": 15.4}, "LAK against r²SCAN": {"on_each_member's_sign": {"agree": 3, "disagree": 0}, "on_each_pair's_order": {"agree": 3, "disagree": 0}, "mean_difference": 0.107, "mean_absolute_difference_as_percent_of_the_mean_size": 3.8, "mean_absolute_difference_in_changes_between_members_as_percent_of_their_mean_size": 5.1}, "HSE06 against r²SCAN": {"on_each_member's_sign": {"agree": 3, "disagree": 0}, "on_each_pair's_order": {"agree": 2, "disagree": 1}, "mean_difference": -0.147, "mean_absolute_difference_as_percent_of_the_mean_size": 17.6, "mean_absolute_difference_in_changes_between_members_as_percent_of_their_mean_size": 24.3}, "r²SCAN with spin–orbit coupling against r²SCAN": {"on_each_member's_sign": {"agree": 3, "disagree": 0}, "on_each_pair's_order": {"agree": 3, "disagree": 0}, "mean_difference": 0.717, "mean_absolute_difference_as_percent_of_the_mean_size": 10.5, "mean_absolute_difference_in_changes_between_members_as_percent_of_their_mean_size": 15.7}}}, {"quantity": "the mean weak-field Hall coefficient at 295 K, for equal relaxation times, in 1e-10 m³/C", "methods_and_checks": ["Plane-wave PAW DFT, on perfect crystals at zero pressure, some of which may really be disordered, or stable only at another pressure or temperature. The main method is r²SCAN. Every method takes the main one's 0 K lattice. The transport is semiclassical, and the scattering isn't calculated: all states are assumed to have equal times. The mean is a third of the Hall tensor's trace, and is negative for electrons. Our Hall coefficients missed their lab check, which was fixed beforehand for equal paths. In 15 nonmagnetic compounds at room temperature, two of them silicides and none an aluminide, the main method's differed from the measured ones by a median 59%, with one sign wrong, and 5 of 14 elements' signs were wrong too. For equal times the compounds' differed by 57%, with no sign wrong. With the phonons' own scattering they differed by 39%, with no sign wrong, in the 14 that gave a value. Most of the measurements are of films or were read off figures, and three doubtful ones were left out. Other studies of three of our worst misses, which we looked for only afterwards, differ from those used by up to tenfold and lie nearer to ours, so these figures may overstate our errors up to twofold."], "members": [{"member": "HfRuGe (P-62m)", "note": "In HSE06 the program warned of a possible lower state, with a gap or unpaired spins, though true metals can get that warning too. None was searched for. For a field along at least one axis, the Hall coefficient's sign depends on the scattering. In r²SCAN its ρλ differs 7.8-fold between directions, so a polycrystal's Hall coefficient can lie far from this mean.", "r²SCAN": -4.53, "PBEsol": -4.75, "LAK": -4.37, "HSE06": -4.09, "r²SCAN with spin–orbit coupling": -4.59}, {"member": "HfRhGe (P-62m)", "note": "In HSE06 the program warned of a possible lower state, with a gap or unpaired spins, though true metals can get that warning too. None was searched for.", "r²SCAN": 3.29, "PBEsol": 2.89, "LAK": 2.8, "HSE06": 2.27, "r²SCAN with spin–orbit coupling": 2.81}, {"member": "HfOsGe (P-62m)", "note": "In HSE06 the program warned of a possible lower state, with a gap or unpaired spins, though true metals can get that warning too. None was searched for. For a field along at least one axis, the Hall coefficient's sign depends on the scattering. In r²SCAN its ρλ differs 5.3-fold between directions, so a polycrystal's Hall coefficient can lie far from this mean.", "r²SCAN": -5.63, "PBEsol": -6.09, "LAK": -5.99, "HSE06": -7.38, "r²SCAN with spin–orbit coupling": -6.25}], "agreement": {"margin": 0.05, "all methods": {"on_each_member's_sign": {"agree": 3, "disagree": 0}, "on_each_pair's_order": {"agree": 3, "disagree": 0}}, "PBEsol against r²SCAN": {"on_each_member's_sign": {"agree": 3, "disagree": 0}, "on_each_pair's_order": {"agree": 3, "disagree": 0}, "mean_difference": -0.36, "mean_absolute_difference_as_percent_of_the_mean_size": 8.0, "mean_absolute_difference_in_changes_between_members_as_percent_of_their_mean_size": 2.7}, "LAK against r²SCAN": {"on_each_member's_sign": {"agree": 3, "disagree": 0}, "on_each_pair's_order": {"agree": 3, "disagree": 0}, "mean_difference": -0.23, "mean_absolute_difference_as_percent_of_the_mean_size": 7.5, "mean_absolute_difference_in_changes_between_members_as_percent_of_their_mean_size": 7.3}, "HSE06 against r²SCAN": {"on_each_member's_sign": {"agree": 3, "disagree": 0}, "on_each_pair's_order": {"agree": 3, "disagree": 0}, "mean_difference": -0.777, "mean_absolute_difference_as_percent_of_the_mean_size": 23.9, "mean_absolute_difference_in_changes_between_members_as_percent_of_their_mean_size": 24.6}, "r²SCAN with spin–orbit coupling against r²SCAN": {"on_each_member's_sign": {"agree": 3, "disagree": 0}, "on_each_pair's_order": {"agree": 3, "disagree": 0}, "mean_difference": -0.387, "mean_absolute_difference_as_percent_of_the_mean_size": 8.6, "mean_absolute_difference_in_changes_between_members_as_percent_of_their_mean_size": 6.3}}}, {"quantity": "the transverse magnetoresistance at 295 K, in 10 T and for a path of 10 nm, in %", "methods_and_checks": ["Plane-wave PAW DFT, on perfect crystals at zero pressure, some of which may really be disordered, or stable only at another pressure or temperature. The main method is r²SCAN. Every method takes the main one's 0 K lattice. The transport is semiclassical, and the scattering isn't calculated: all states are assumed to have equal paths. It's a mean over three axes at right angles, and has no lab check."], "members": [{"member": "HfRuGe (P-62m)", "note": "In HSE06 the program warned of a possible lower state, with a gap or unpaired spins, though true metals can get that warning too. None was searched for.", "r²SCAN": 1.1, "PBEsol": 1.4, "LAK": 1.1, "HSE06": 1.2, "r²SCAN with spin–orbit coupling": 1.1}, {"member": "HfRhGe (P-62m)", "note": "In HSE06 the program warned of a possible lower state, with a gap or unpaired spins, though true metals can get that warning too. None was searched for.", "r²SCAN": 1.4, "PBEsol": 1.5, "LAK": 1.4, "HSE06": 1.5, "r²SCAN with spin–orbit coupling": 1.4}, {"member": "HfOsGe (P-62m)", "note": "In HSE06 the program warned of a possible lower state, with a gap or unpaired spins, though true metals can get that warning too. None was searched for.", "r²SCAN": 1.2, "PBEsol": 1.2, "LAK": 1.2, "HSE06": 1.1, "r²SCAN with spin–orbit coupling": 1.9}], "agreement": {"margin": 0.01, "all methods": {"on_each_member's_sign": {"agree": 3, "disagree": 0}, "on_each_pair's_order": {"agree": 1, "disagree": 2}}, "PBEsol against r²SCAN": {"on_each_member's_sign": {"agree": 3, "disagree": 0}, "on_each_pair's_order": {"agree": 2, "disagree": 1}, "mean_difference": 0.133, "mean_absolute_difference_as_percent_of_the_mean_size": 10.8, "mean_absolute_difference_in_changes_between_members_as_percent_of_their_mean_size": 100.0}, "LAK against r²SCAN": {"on_each_member's_sign": {"agree": 3, "disagree": 0}, "on_each_pair's_order": {"agree": 3, "disagree": 0}, "mean_difference": 0.0, "mean_absolute_difference_as_percent_of_the_mean_size": 0.0, "mean_absolute_difference_in_changes_between_members_as_percent_of_their_mean_size": 0.0}, "HSE06 against r²SCAN": {"on_each_member's_sign": {"agree": 3, "disagree": 0}, "on_each_pair's_order": {"agree": 2, "disagree": 1}, "mean_difference": 0.0333, "mean_absolute_difference_as_percent_of_the_mean_size": 8.1, "mean_absolute_difference_in_changes_between_members_as_percent_of_their_mean_size": 66.7}, "r²SCAN with spin–orbit coupling against r²SCAN": {"on_each_member's_sign": {"agree": 3, "disagree": 0}, "on_each_pair's_order": {"agree": 2, "disagree": 1}, "mean_difference": 0.233, "mean_absolute_difference_as_percent_of_the_mean_size": 18.9, "mean_absolute_difference_in_changes_between_members_as_percent_of_their_mean_size": 233.3}}}]}